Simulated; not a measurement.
{"formula": "Ca3YAg4", "space_group": "P4/mmm", "property": "optical response and colour of a metal", "method": {"name": "r²SCAN", "program": "dft", "known_error": "In our tests on 21 metals, its reflectance near 633 nm missed the measured one by 4 percentage points in the median, but by 19 to 28 in copper, TiN and AuAl₂, and in an earlier test by 38 in VN."}, "notes": ["The spectrum is that of independent particles, without local fields or spin–orbit coupling. The free electrons' damping isn't calculated, but taken as 0.1 eV. The transitions between bands are smeared by 0.1 eV, and their lifetimes, which would smooth peaks and dips, are left out.", "A reflectance is a flat surface's at normal incidence, and the colour is that of its mirror reflection in daylight. They and ε are means over polarisations. The film is free-standing and has that mean ε, and the sunlight is AM1.5G. The sphere is far smaller than the wavelength, and a value for a range is a mean over photon energy.", "r²SCAN puts the filled d bands of Ag too high, so any transitions from them begin too low, in a true metal by some tenths of an eV.", "The lowest plasmon is taken as the first energy at which ε₁ rises through zero with an ε₂ under 2, or under 5 if that zero is sharp. The strongest peak of energy loss can lie far higher. Over 8 eV ε₁ often grazes zero, so the plasmon can be many eV wide, and another zero could have counted. Its energy hasn't been tested against measurement."], "structure": {"cell": {"a": 3.672, "c": 14.682}, "sites": [["Ca", "1a", 0, 0, 0], ["Ca", "2g", 0, 0, 0.252], ["Y", "1b", 0, 0, 0.5], ["Ag", "2h", 0.5, 0.5, 0.1248], ["Ag", "2h", 0.5, 0.5, 0.3856]], "relaxed_in": "r²SCAN", "starting_structure": "a calculated one from the Alexandria database"}, "values": {"unscreened_plasma_energy_of_free_electrons_eV": 5.41, "least_unscreened_plasma_energy_over_polarisations_eV": 5.22, "polarisation_of_plasmon_and_onset": "none, as they are those of the mean ε", "lowest_plasmon_eV": 10.27, "interband_onset_eV": null, "reflectance_percent": {"450 nm": 45, "550 nm": 57, "633 nm": 59, "650 nm": 59}, "permittivity_at_633_nm": {"ε1": -5.8, "ε2": 8.1}, "interband_ε2": {"0.5 eV": 44, "0.75 eV": 20, "1 eV": 9.8, "1.25 eV": 6.0, "1.5 eV": 5.3, "2 eV": 7.6, "3 eV": 4.3, "5 eV": 3.1}, "plasmonic_quality_−ε1/ε2_at_633_nm": 0.72, "colour_CIELAB": {"L*": 80, "a*": 1, "b*": 11, "C*": 12}, "sunlight_absorbed_by_an_opaque_piece_percent": 32, "daylight_through_a_10_nm_film_percent": 52, "width_of_hyperbolic_range_eV": 0.0, "absorption_of_a_small_sphere_in_water_um2_per_um3": {"400 to 700 nm": 44, "700 to 1350 nm": 7.5}, "mean_interband_ε2_from_800_to_2500_nm": 15}, "ground_state": {"method": "r²SCAN", "program": "dft", "energy_above_hull_meV_per_atom": 23, "magnetic_order": "none"}, "notes_on_the_results": {"notes": ["The free electrons' plasma energy is 5.41 eV (5.5 across c and 5.2 along c). The mean ε₁ first rises through zero at 3.64 eV, but with an ε₂ of 4.0 that is too damped to count as a plasmon. With such a loss a zero counts only if its width is under a fifth of its energy, and this one's width is more than that energy. The lowest zero that is sharp, or has little loss, is the plasmon at 10.27 eV.", "Up to 8 eV, the mean ε₂ of the transitions between bands has local peaks of 7.5 at 1.9 eV, 5.3 at 4.4 eV and 4.5 at 6.1 eV. It is already over 1 at 0.3 eV, the lowest energy that is looked at, so no onset is given. A clear window, in which it stays under 1 just above the plasmon, is looked for only where the plasmon lies under 5 eV.", "At 633 nm, depending on the polarisation, it reflects 61% across c and 54% along c, a contrast of 7 points.", "Between 0.5 and 5 eV, a small sphere of it in water absorbs with its most prominent peak at 4.84 eV, where its cross-section for each volume is 92 μm² per μm³ and ε is −0.87 + 3.7i. The sphere's plasmon needs ε₁ near −3.5 and a small ε₂.", "From 7.07 eV to 7.51 eV, ε₁ is negative for one polarisation and positive for another, and that is the widest of several such stretches. But to count as hyperbolic it has to be larger in size than ε₂ in both, and no such range is 0.05 eV wide. Within that stretch it comes nearest at 7.40 eV, where ε is 0.46 + 3.2i across c and −0.49 + 3.0i along c."]}, "run_times": {"this_property": ["r²SCAN single point with independent-particle optics (8 atoms, 288 k-points, 76 empty bands): 15 min on 4 vCPUs (AMD EPYC)."]}}